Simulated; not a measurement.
{"material": "amorphous SiO₂/largely crystalline HfO₂ with an oxide layer of 50% Ge and 50% Lu", "family": "dipole layers between amorphous silica and largely crystalline hafnia", "design": {"dopant": "Ge", "codopant": "Lu", "share": 50}, "added_cations_1e14_per_cm2": {"Ge": 3.63, "Lu": 3.63}, "method": "Learned potentials made this structure. NEP89 quenched the two films, and PET-MAD relaxed them, and then, with every mass set to 25 u, melted the middle of the stack at 5000 K, held it at 3200 K for 4.5 ps, cooled it to 1400 K in 9 ps and then to 100 K, and relaxed it. r²SCAN at 500 eV (PAW, Γ point, dipole correction) then relaxed it for up to 12 steps, towards 0.12 eV/Å. Atoms tagged 0 stayed where the potentials put them, and those tagged 2 moved as one body. The undoped stacks' and crystalline oxides' values were calculated beforehand in the DFT code, with the same PAW files. A threshold shift is the vacuum step of a blank, which is the same stack with a layer of HfO₂, less this stack's.", "check_against_measurements": "This method missed its check: for six elements, differences between mean shifts were 0.32 V off, where 0.25 was allowed and predicting no change gives 0.44. That supports a large change's direction, and not its size. The other quantities are unchecked. No measured shift was compared for Ge. No measured shift was compared for Lu.", "limits": "There is no silicon channel, gate metal or fixed charge, and the layer was put at the interface by hand. The potentials have no explicit long-range electrostatics. PET-MAD's energies favour large dipoles more than r²SCAN's do, so it probably exaggerates differences between layers. The slab's free faces can set its gap. The melt's height is fixed by an assumed volume for each oxide, which the added thickness mostly repeats.", "note": "This is one small glass. Its step scatters from glass to glass by 0.6 to 1.2 V, depending on the layer, so only the mean of many is a prediction. A state's shares are as the DFT code divides it among the atoms, and another division would give other shares.", "zero_of_the_shifts": "The blank only adds HfO₂ to HfO₂, which should shift nothing, yet its vacuum step lies 0.26 ± 0.05 V from that of the stack with no layer, for an unknown cause. So the zero of these shifts is unsure by about that much, and those from the blank were mostly more negative than the measured ones. This layer's mean shift is negative from the blank and positive from the stack with no layer, so the calculation doesn't show which way it moves a threshold.", "threshold_shift_of_all_cells_V": {"mean": -0.124, "standard_error": 0.075, "cells": 124, "mean_from_the_stack_with_no_layer": 0.142}, "r2SCAN": {"vacuum_step_hafnia_less_silica_eV": -1.186, "slab_gap_eV": 3.495, "highest_filled_state_shares": {"O": 0.89, "Si": 0.0, "Hf": 0.02, "Lu": 0.07, "Ge": 0.01}, "lowest_empty_state_shares": {"O": 0.6, "Si": 0.03, "Hf": 0.04, "Lu": 0.03, "Ge": 0.31}, "threshold_shift_V": -0.669, "largest_force_left_eV_per_angstrom": 0.184, "dopants": {"Ge": {"effective_coordination_number": 3.89, "oxygen_bond_angstrom": 1.759, "share_of_its_oxygens_on_Si": 0.42, "share_of_its_oxygens_on_Hf": 0.33}, "Lu": {"effective_coordination_number": 4.96, "oxygen_bond_angstrom": 2.177, "share_of_its_oxygens_on_Si": 0.53, "share_of_its_oxygens_on_Hf": 0.42}}, "Si_O_Si_bridges": 41, "oxygens_on_one_Si": 14, "O_O_bonds": 0}, "structure_from_the_learned_potentials": {"cell_angstrom": [10.5, 10.5, 29.0], "elements": "O O O O O O O O O O Si O O Si O Si O Si Si Si O O Si O Si Si O O O O O O O O O Si Si Si Si O O O O Si Si Si Si O O O O O O Si O Si Si Si O Si Si O O O Si O O O O O O O Hf O O Hf O O O Hf Hf O Hf O Hf Hf Hf Hf O Hf O O Hf O O O Hf Hf Hf O O O O O O O O O O O O Hf Hf O Hf Hf O O O Hf O O Hf O O O O O Hf O O O O O O Hf O O Hf O O O O Hf O Lu Ge O O O O O O O Ge Ge Lu O O O Ge O O Lu O Lu", "tags": "0000001010011001100101110011100000010111111100110101001010111010101111111112112222111122112121221122222111122212112212111111212121221221221122221111111111111111111111", "positions_angstrom": [[5.554, 1.892, 6.218], [6.562, 4.452, 5.71], [10.26, 9.547, 7.656], [0.335, 1.472, 8.774], [4.855, 10.169, 7.583], [3.696, 0.195, 5.242], [1.19, 8.604, 12.33], [0.95, 10.071, 5.329], [0.87, 2.598, 16.174], [6.982, 8.707, 7.684], [5.445, 3.518, 6.512], [0.949, 7.376, 14.759], [8.44, 8.476, 15.777], [2.313, 3.588, 6.146], [0.058, 5.784, 7.921], [3.446, 7.448, 9.623], [0.965, 5.482, 12.707], [0.138, 5.9, 6.307], [1.889, 1.726, 8.378], [3.398, 0.615, 13.363], [4.656, 7.613, 8.488], [2.04, 7.067, 8.918], [1.205, 5.788, 14.304], [8.07, 3.891, 9.711], [2.177, 0.62, 5.702], [10.296, 10.442, 8.984], [7.478, 3.099, 12.21], [0.187, 4.519, 17.714], [9.996, 3.535, 11.586], [8.821, 9.131, 5.625], [3.919, 3.954, 6.055], [5.776, 3.847, 8.102], [0.394, 7.495, 5.957], [2.238, 0.575, 7.311], [6.264, 9.827, 5.442], [10.363, 3.889, 16.262], [7.304, 8.705, 6.07], [3.344, 2.549, 11.004], [0.74, 6.18, 9.329], [2.64, 5.297, 14.747], [8.764, 10.387, 9.517], [6.115, 5.493, 10.088], [2.426, 0.302, 12.074], [0.927, 4.281, 11.606], [7.601, 5.665, 6.152], [6.919, 4.729, 8.906], [7.628, 9.654, 10.436], [4.863, 10.341, 13.529], [7.612, 5.646, 7.775], [3.795, 6.333, 10.716], [9.173, 5.46, 5.706], [8.005, 8.093, 10.676], [2.057, 3.175, 7.694], [10.387, 9.056, 6.113], [0.797, 9.851, 10.106], [5.102, 0.3, 6.098], [4.823, 5.105, 11.002], [5.566, 8.991, 8.448], [1.213, 4.853, 10.12], [1.917, 9.53, 11.197], [8.445, 4.0, 11.315], [7.103, 7.134, 5.616], [3.18, 8.836, 10.453], [1.957, 2.213, 5.28], [9.012, 7.077, 11.407], [1.336, 4.87, 5.796], [6.088, 9.603, 9.85], [8.419, 5.606, 11.678], [4.22, 3.724, 10.355], [10.281, 6.98, 10.383], [2.796, 1.668, 9.744], [7.53, 10.493, 11.78], [8.216, 2.438, 18.211], [10.147, 1.855, 18.448], [8.226, 1.525, 20.065], [1.37, 7.167, 22.226], [3.235, 1.777, 14.523], [6.575, 3.898, 18.046], [8.37, 5.801, 23.701], [10.12, 4.502, 23.33], [4.873, 1.918, 22.228], [4.873, 5.798, 23.698], [10.203, 5.471, 19.581], [6.616, 8.998, 18.222], [4.844, 2.892, 18.551], [8.461, 8.12, 18.347], [6.618, 9.75, 23.328], [6.623, 4.505, 23.328], [0.047, 4.93, 15.062], [6.592, 0.042, 19.657], [6.619, 8.278, 21.936], [8.545, 4.272, 19.483], [1.369, 1.916, 22.23], [1.404, 6.954, 20.102], [1.369, 8.607, 23.751], [8.368, 0.549, 23.705], [4.63, 8.366, 18.073], [10.115, 0.272, 19.648], [10.118, 9.752, 23.328], [3.121, 3.028, 21.944], [10.12, 3.028, 21.942], [8.367, 8.608, 23.748], [4.874, 3.358, 23.755], [4.676, 9.618, 19.657], [2.774, 9.562, 17.775], [1.349, 9.601, 19.931], [1.444, 4.485, 19.957], [4.867, 0.549, 23.7], [10.12, 8.278, 21.938], [3.12, 8.279, 21.938], [3.331, 4.176, 18.101], [8.37, 7.166, 22.223], [3.234, 5.571, 19.584], [5.568, 4.011, 15.508], [4.869, 7.166, 22.224], [3.121, 4.502, 23.33], [1.472, 1.611, 20.137], [1.371, 5.797, 23.699], [6.39, 1.41, 18.2], [6.738, 5.449, 19.568], [8.722, 3.588, 16.393], [5.037, 6.896, 19.752], [1.308, 8.177, 18.49], [3.046, 7.016, 18.089], [8.371, 3.359, 23.755], [10.165, 6.94, 18.164], [10.118, 5.749, 21.743], [4.99, 4.357, 19.968], [8.37, 1.915, 22.23], [4.713, 1.636, 20.124], [1.37, 3.356, 23.758], [3.113, 0.5, 21.744], [8.326, 6.866, 20.029], [3.12, 5.751, 21.744], [10.116, 0.5, 21.745], [3.011, 0.309, 19.609], [4.87, 8.606, 23.752], [6.617, 0.5, 21.744], [7.106, 4.887, 16.251], [2.14, 3.22, 11.923], [1.367, 0.548, 23.702], [6.622, 5.75, 21.741], [6.623, 3.029, 21.941], [3.119, 9.753, 23.329], [6.451, 8.044, 13.823], [2.107, 0.852, 16.134], [1.018, 8.952, 14.024], [9.203, 7.718, 12.953], [10.38, 10.16, 14.801], [4.958, 8.972, 16.116], [2.447, 9.942, 14.452], [7.924, 5.892, 14.792], [7.194, 0.117, 14.6], [10.17, 9.421, 17.996], [8.726, 10.24, 15.559], [5.809, 9.403, 14.704], [6.512, 1.384, 12.737], [4.298, 1.826, 12.193], [3.177, 1.59, 17.92], [8.424, 9.544, 19.837], [8.055, 7.491, 14.267], [8.539, 0.837, 16.81], [4.965, 4.865, 12.563], [4.018, 3.94, 14.143], [7.111, 6.39, 17.699], [1.503, 3.009, 18.474]]}, "structure_after_r2SCAN": {"cell_angstrom": [10.5, 10.5, 29.0], "elements": "O O O O O O O O O O Si O O Si O Si O Si Si Si O O Si O Si Si O O O O O O O O O Si Si Si Si O O O O Si Si Si Si O O O O O O Si O Si Si Si O Si Si O O O Si O O O O O O O Hf O O Hf O O O Hf Hf O Hf O Hf Hf Hf Hf O Hf O O Hf O O O Hf Hf Hf O O O O O O O O O O O O Hf Hf O Hf Hf O O O Hf O O Hf O O O O O Hf O O O O O O Hf O O Hf O O O O Hf O Lu Ge O O O O O O O Ge Ge Lu O O O Ge O O Lu O Lu", "tags": "0000001010011001100101110011100000010111111100110101001010111010101111111112112222111122112121221122222111122212112212111111212121221221221122221111111111111111111111", "positions_angstrom": [[5.554, 1.892, 6.218], [6.562, 4.452, 5.71], [10.26, 9.547, 7.656], [0.335, 1.472, 8.774], [4.855, 10.169, 7.583], [3.696, 0.195, 5.242], [1.258, 8.373, 12.143], [0.95, 10.071, 5.329], [0.846, 2.182, 15.797], [6.982, 8.707, 7.684], [5.445, 3.518, 6.512], [1.081, 7.079, 14.726], [8.458, 8.033, 15.579], [2.313, 3.588, 6.146], [0.058, 5.784, 7.921], [3.467, 7.407, 9.589], [1.099, 5.408, 12.62], [0.138, 5.9, 6.307], [1.889, 1.726, 8.378], [3.383, 0.256, 13.314], [4.656, 7.613, 8.488], [2.08, 7.021, 8.864], [1.286, 5.5, 14.239], [8.071, 3.862, 9.672], [2.177, 0.62, 5.702], [10.296, 10.442, 8.984], [7.544, 3.124, 12.2], [0.144, 4.024, 17.393], [10.04, 3.518, 11.516], [8.821, 9.131, 5.625], [3.919, 3.954, 6.055], [5.776, 3.847, 8.102], [0.394, 7.495, 5.957], [2.238, 0.575, 7.311], [6.264, 9.827, 5.442], [10.361, 3.458, 15.913], [7.304, 8.705, 6.07], [3.408, 2.494, 10.948], [0.794, 6.138, 9.29], [2.668, 4.916, 14.733], [8.77, 10.426, 9.53], [6.12, 5.483, 10.095], [2.435, 0.183, 11.998], [0.989, 4.216, 11.529], [7.601, 5.665, 6.152], [6.919, 4.729, 8.906], [7.624, 9.732, 10.474], [4.902, 10.125, 13.327], [7.612, 5.646, 7.775], [3.791, 6.313, 10.704], [9.173, 5.46, 5.706], [8.097, 8.192, 10.758], [2.057, 3.175, 7.694], [10.387, 9.056, 6.113], [0.796, 9.806, 10.067], [5.102, 0.3, 6.098], [4.807, 5.075, 10.974], [5.566, 8.991, 8.448], [1.278, 4.799, 10.054], [1.932, 9.43, 11.1], [8.486, 3.987, 11.26], [7.103, 7.134, 5.616], [3.219, 8.819, 10.358], [1.957, 2.213, 5.28], [9.081, 7.069, 11.326], [1.336, 4.87, 5.796], [6.105, 9.572, 9.853], [8.446, 5.608, 11.567], [4.209, 3.711, 10.282], [10.323, 6.948, 10.304], [2.824, 1.617, 9.714], [7.458, 10.639, 11.762], [8.226, 1.973, 17.894], [10.181, 1.398, 18.106], [8.26, 0.981, 19.683], [1.395, 6.608, 21.826], [3.186, 1.397, 14.446], [6.521, 3.402, 17.564], [8.395, 5.243, 23.302], [10.146, 3.943, 22.931], [4.898, 1.359, 21.829], [4.898, 5.24, 23.298], [10.202, 4.983, 19.198], [6.621, 8.472, 17.85], [4.842, 2.361, 18.198], [8.466, 7.597, 17.916], [6.644, 9.192, 22.928], [6.648, 3.947, 22.929], [0.044, 4.616, 14.817], [6.62, -0.5, 19.264], [6.644, 7.719, 21.536], [8.512, 3.761, 19.09], [1.394, 1.357, 21.83], [1.416, 6.428, 19.692], [1.394, 8.048, 23.351], [8.393, -0.01, 23.306], [4.64, 7.866, 17.662], [10.141, -0.246, 19.236], [10.143, 9.194, 22.929], [3.146, 2.469, 21.545], [10.146, 2.469, 21.543], [8.392, 8.049, 23.348], [4.899, 2.8, 23.356], [4.695, 9.088, 19.262], [2.794, 9.066, 17.391], [1.365, 9.065, 19.544], [1.457, 3.984, 19.596], [4.892, -0.01, 23.301], [10.146, 7.719, 21.539], [3.145, 7.72, 21.539], [3.358, 3.694, 17.697], [8.395, 6.607, 21.824], [3.247, 5.069, 19.183], [5.825, 3.138, 14.792], [4.894, 6.608, 21.824], [3.146, 3.943, 22.931], [1.498, 1.08, 19.748], [1.396, 5.239, 23.3], [6.397, 0.929, 17.87], [6.727, 4.952, 19.131], [8.734, 3.094, 15.977], [5.054, 6.365, 19.352], [1.331, 7.669, 18.08], [3.068, 6.514, 17.698], [8.396, 2.8, 23.356], [10.179, 6.448, 17.774], [10.143, 5.191, 21.344], [5.008, 3.824, 19.582], [8.396, 1.357, 21.831], [4.718, 1.094, 19.75], [1.395, 2.797, 23.359], [3.138, -0.058, 21.345], [8.332, 6.331, 19.616], [3.145, 5.192, 21.345], [10.141, -0.059, 21.346], [3.03, -0.227, 19.236], [4.895, 8.048, 23.352], [6.642, -0.058, 21.345], [7.105, 4.281, 15.77], [2.187, 3.14, 11.885], [1.392, -0.011, 23.303], [6.647, 5.192, 21.341], [6.648, 2.47, 21.542], [3.144, 9.195, 22.929], [6.551, 7.75, 13.45], [1.962, 0.348, 15.912], [1.017, 8.57, 13.836], [9.373, 7.541, 12.925], [10.43, 9.79, 14.628], [5.003, 8.474, 15.731], [2.502, 9.526, 14.252], [7.865, 5.491, 14.452], [7.246, -0.263, 14.45], [10.242, 8.952, 17.555], [8.763, 9.796, 15.356], [5.86, 9.059, 14.375], [6.504, 1.507, 12.904], [4.337, 1.81, 12.151], [3.172, 1.098, 17.582], [8.47, 9.015, 19.403], [8.071, 7.116, 14.049], [8.54, 0.342, 16.634], [4.897, 4.786, 12.528], [3.925, 3.525, 13.868], [7.119, 5.854, 17.254], [1.521, 2.532, 18.131]]}, "run_times": ["melt and quench of 2 cells with the learned potential PET-MAD, 64 runs (166 atoms): 2,081 to 5,269 s each on 4 vCPUs (AMD EPYC, Intel Xeon).", "r²SCAN relaxation, 128 runs (166 atoms): 111 to 739 s each on 16 vCPUs (AMD EPYC, Intel Xeon).", "HSE06 single point, 4 runs (166 atoms): 415 to 2,049 s each on 16 vCPUs (AMD EPYC, Intel Xeon)."]}